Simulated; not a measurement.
{"series": "K on Al's site in different crystals, at a charge of −2, as a scatterer of heat", "what_changes": "the host, in order of its own conductivity", "about": "These values are gathered from the members' own records, and the series may have further members that aren't given here. A pair of members is compared in the methods that have both. The methods disagree on it if two put it in opposite orders, each by more than any stated margin, and it's otherwise too close to tell if one is within that margin. Signs are counted likewise. A percentage is null where the mean size is within the margin. Agreement between methods doesn't show that they're right.", "quantities": [{"quantity": "the thermal resistivity that 1e20 defects per cm³ add at 300 K, in m K/kW", "methods_and_checks": ["Each value is from VASP's force constants in that method, our T-matrix for one defect, and phono3py's Boltzmann equation, with our own sum over the three lowest branches. HSE06 and PBEsol take part of their force constants from r²SCAN, so the three aren't independent. Scattering by free carriers is left out, and for dopants that give them the measured added resistivity is typically four times r²SCAN's. For other impurities r²SCAN's is typically off by a factor of 1.6, either way. Both missed our pass mark of 1.5. Defects nearly always lower the conductivity, so the tally of signs says little here."], "members": [{"member": "Al2O3", "note": "In r²SCAN the guest has moved 0.5 Å off the site of the Al that it replaces, so it isn't a plain substitution.", "r²SCAN": 8.68, "HSE06": 8.72, "PBEsol": 8.98}, {"member": "AlN", "r²SCAN": 5.62, "HSE06": 5.59, "PBEsol": 6.19}], "agreement": {"all methods": {"on_each_member's_sign": {"agree": 2, "disagree": 0}, "on_each_pair's_order": {"agree": 1, "disagree": 0}}, "HSE06 against r²SCAN": {"on_each_member's_sign": {"agree": 2, "disagree": 0}, "on_each_pair's_order": {"agree": 1, "disagree": 0}, "mean_difference": 0.005, "mean_absolute_difference_as_percent_of_the_mean_size": 0.5, "mean_absolute_difference_in_changes_between_members_as_percent_of_their_mean_size": 2.3}, "PBEsol against r²SCAN": {"on_each_member's_sign": {"agree": 2, "disagree": 0}, "on_each_pair's_order": {"agree": 1, "disagree": 0}, "mean_difference": 0.435, "mean_absolute_difference_as_percent_of_the_mean_size": 6.1, "mean_absolute_difference_in_changes_between_members_as_percent_of_their_mean_size": 8.8}}}, {"quantity": "the fall in the conductivity, as a mean over directions, at 300 K with 1e20 defects per cm³, in per cent", "methods_and_checks": ["Each value is from VASP's force constants in that method, our T-matrix for one defect, and phono3py's Boltzmann equation, with our own sum over the three lowest branches. HSE06 and PBEsol take part of their force constants from r²SCAN, so the three aren't independent. Scattering by free carriers is left out, and for dopants that give them the measured added resistivity is typically four times r²SCAN's. For other impurities r²SCAN's is typically off by a factor of 1.6, either way. Both missed our pass mark of 1.5. Defects nearly always lower the conductivity, so the tally of signs says little here."], "members": [{"member": "Al2O3", "note": "In r²SCAN the guest has moved 0.5 Å off the site of the Al that it replaces, so it isn't a plain substitution.", "r²SCAN": 25.2, "HSE06": 24.2, "PBEsol": 24.4}, {"member": "AlN", "r²SCAN": 65.6, "HSE06": 65.1, "PBEsol": 65.6}], "agreement": {"margin": 1.0, "all methods": {"on_each_member's_sign": {"agree": 2, "disagree": 0}, "on_each_pair's_order": {"agree": 1, "disagree": 0}}, "HSE06 against r²SCAN": {"on_each_member's_sign": {"agree": 2, "disagree": 0}, "on_each_pair's_order": {"agree": 1, "disagree": 0}, "mean_difference": -0.75, "mean_absolute_difference_as_percent_of_the_mean_size": 1.7, "mean_absolute_difference_in_changes_between_members_as_percent_of_their_mean_size": 1.2}, "PBEsol against r²SCAN": {"on_each_member's_sign": {"agree": 2, "disagree": 0}, "on_each_pair's_order": {"agree": 1, "disagree": 0}, "mean_difference": -0.4, "mean_absolute_difference_as_percent_of_the_mean_size": 0.9, "mean_absolute_difference_in_changes_between_members_as_percent_of_their_mean_size": 2.0}}}, {"quantity": "the guest's mean stiffness against being moved alone, as a change in per cent from that of the atom that it replaces", "methods_and_checks": ["Each value is from VASP's force constants in that method, our T-matrix for one defect, and phono3py's Boltzmann equation, with our own sum over the three lowest branches. HSE06 and PBEsol take part of their force constants from r²SCAN, so the three aren't independent. Scattering by free carriers is left out, and for dopants that give them the measured added resistivity is typically four times r²SCAN's. For other impurities r²SCAN's is typically off by a factor of 1.6, either way. Both missed our pass mark of 1.5."], "members": [{"member": "Al2O3", "note": "In r²SCAN the guest has moved 0.5 Å off the site of the Al that it replaces, so it isn't a plain substitution.", "r²SCAN": -18.0, "HSE06": -19.0, "PBEsol": -20.0}, {"member": "AlN", "r²SCAN": -47.0, "HSE06": -48.0, "PBEsol": -48.0}], "agreement": {"margin": 2.0, "all methods": {"on_each_member's_sign": {"agree": 2, "disagree": 0}, "on_each_pair's_order": {"agree": 1, "disagree": 0}}, "HSE06 against r²SCAN": {"on_each_member's_sign": {"agree": 2, "disagree": 0}, "on_each_pair's_order": {"agree": 1, "disagree": 0}, "mean_difference": -1.0, "mean_absolute_difference_as_percent_of_the_mean_size": 3.1, "mean_absolute_difference_in_changes_between_members_as_percent_of_their_mean_size": 0.0}, "PBEsol against r²SCAN": {"on_each_member's_sign": {"agree": 2, "disagree": 0}, "on_each_pair's_order": {"agree": 1, "disagree": 0}, "mean_difference": -1.5, "mean_absolute_difference_as_percent_of_the_mean_size": 4.6, "mean_absolute_difference_in_changes_between_members_as_percent_of_their_mean_size": 3.4}}}]}